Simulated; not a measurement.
{"material": "amorphous In₆₇Si₁₅Sn₁₀Zn₈ oxide", "nominal_atomic_percent": {"In": 25.92, "O": 61.32, "Si": 5.8, "Sn": 3.87, "Zn": 3.09}, "how_its_cells_were_made": "The learned potential PET-MAD-S 1.6 cooled 6 melts of about 100 atoms (starting temperature 3200 to 3400 K) at 70 to 76 K/ps, with its pressure corrected to DFT's, to 45% of their starting temperature, and then to 300 K in a few ps. VASP, in r²SCAN+rVV10 without spin, then relaxed each glass's atoms and volume at 0 K. Springs kept the hot anions from pairing. So fast a quench leaves more disorder than a real glass has, and the composition may really crystallise or unmix.", "cell": "Number 5 of 6. One cell's values scatter about the glass's.", "atoms_in_the_cell": {"In": 26, "O": 62, "Si": 6, "Sn": 4, "Zn": 3}, "structure": {"method": "A learned potential's quench, last relaxed in r²SCAN+rVV10 by our DFT code.", "cubic_cell_side_angstrom": 10.895, "positions_angstrom": {"In": [[7.29, 4.81, 6.7], [0.83, 3.37, 10.06], [9.01, 2.93, 1.0], [4.77, 7.97, 1.8], [5.14, 6.88, 9.65], [9.37, 2.29, 7.17], [1.12, 0.28, 8.56], [9.63, 8.38, 4.86], [7.01, 5.74, 2.09], [7.78, 7.86, 7.77], [10.55, 6.35, 1.83], [3.76, 4.58, 1.07], [4.33, 7.53, 6.61], [7.27, 10.02, 2.43], [2.12, 6.41, 4.45], [7.86, 2.22, 4.57], [4.19, 4.41, 7.25], [8.67, 10.87, 9.7], [8.43, 5.16, 9.78], [1.59, 9.02, 2.56], [4.41, 0.12, 3.93], [6.27, 2.33, 9.56], [3.39, 1.43, 0.28], [3.64, 1.33, 7.1], [0.06, 8.25, 10.03], [10.69, 5.49, 7.2]], "O": [[1.54, 1.24, 6.55], [10.02, 0.8, 8.4], [7.54, 1.56, 6.52], [3.94, 5.74, 5.46], [2.06, 1.84, 9.56], [7.46, 6.78, 5.73], [0.21, 4.35, 2.54], [1.41, 2.36, 3.84], [10.87, 10.34, 10.62], [2.35, 4.99, 10.34], [3.38, 3.08, 5.8], [4.88, 6.19, 0.67], [9.93, 1.46, 5.1], [0.3, 7.5, 3.63], [7.21, 7.09, 9.78], [3.29, 6.98, 8.67], [4.9, 0.24, 5.95], [10.63, 7.47, 6.49], [6.74, 10.77, 8.41], [8.94, 3.92, 5.69], [7.93, 1.66, 10.61], [8.36, 9.34, 6.43], [5.16, 0.62, 10.49], [4.88, 2.99, 0.29], [0.29, 9.71, 5.59], [4.72, 2.68, 8.24], [8.9, 5.74, 3.01], [2.73, 4.59, 3.23], [7.46, 4.41, 0.54], [5.39, 4.43, 2.58], [3.3, 10.57, 8.35], [9.35, 7.1, 0.26], [2.07, 0.06, 1.14], [7.02, 7.73, 1.3], [0.71, 4.98, 5.35], [5.2, 9.92, 2.39], [10.79, 1.8, 0.85], [5.86, 6.88, 3.49], [0.64, 6.46, 8.97], [8.78, 5.99, 7.89], [0.91, 9.13, 8.18], [2.38, 10.48, 4.01], [8.1, 9.73, 0.56], [3.08, 7.65, 3.01], [1.0, 7.73, 0.93], [7.78, 2.37, 2.54], [7.01, 0.23, 4.2], [5.64, 5.76, 7.79], [2.22, 3.06, 1.28], [4.64, 8.69, 10.64], [8.9, 8.77, 9.39], [2.31, 7.95, 6.1], [5.6, 8.43, 8.02], [10.87, 10.55, 2.55], [2.22, 4.82, 7.75], [6.18, 3.7, 5.29], [0.02, 3.52, 7.91], [10.13, 4.39, 10.79], [7.91, 8.5, 3.78], [4.57, 2.06, 3.23], [5.69, 8.7, 5.35], [7.69, 3.58, 8.47]], "Si": [[6.7, 7.67, 4.59], [1.56, 3.48, 2.73], [0.44, 0.29, 1.08], [2.16, 5.88, 8.99], [8.04, 8.09, 0.02], [0.92, 8.6, 6.65]], "Sn": [[5.0, 10.01, 9.24], [6.82, 10.61, 6.25], [4.49, 3.86, 4.26], [0.76, 0.61, 4.65]], "Zn": [[1.41, 3.29, 6.2], [5.99, 2.64, 1.88], [9.95, 4.67, 4.22]]}}, "density": {"method": "The volume that VASP's r²SCAN+rVV10 gave after the learned potential's quench.", "known_error": "It was 4% from the measured density (root mean square) in 45 oxide glasses and dense films.", "g_per_cm3": 6.18}, "thermal_conductivity": {"method": "Calculated by the harmonic theory of Allen and Feldman, in r²SCAN+rVV10 without spin, by our plane-wave PAW DFT code. That relaxed the cell's atoms again at its volume, to 0.003 eV/Å, and found its force constants by perturbation theory, at 500 eV and Γ. They were interpolated to 4×4×4 wavevectors, with the long-ranged forces of the Born charges. A mode's diffusivity sums its couplings to the others by the heat flux, and we gave that sum's delta function a Gaussian's standard deviation of 1 meV, which is four spacings of the lower half of the modes. The modes have Bose–Einstein statistics, and the structure is frozen at every temperature. Anharmonicity, the long free paths of sound waves, any electrons' heat and a film's interfaces are left out.", "known_error": "It usually reads low, and it failed its check on films. For about 55 bulk oxide glasses at room temperature, it gave a median 0.8 of the measured value, and 0.65 to 1.1 for eight in ten. About a quarter of those were measured as diffusivities, which we multiplied by our own heat capacities. For 19 oxide and nitride films the median was 0.8 too, but that range was 0.5 to 1.6, and it predicted the changes between one laboratory's films no better than assuming none. In–Zn and In–Ga–Zn oxides read 0.45 to 0.75, and no oxide of Hf or Zr could be checked. Other temperatures are nearly unchecked, and the cold values can be much lower still, as Si₃N₄'s was at 100 K.", "cautions": ["Some of these results are doubtful; see the notes after them."], "at_300_k_w_per_m_k": 0.729, "along_x_y_and_z_at_300_k_w_per_m_k": [0.733, 0.704, 0.748], "by_temperature_w_per_m_k": {"100 K": 0.427, "150 K": 0.552, "200 K": 0.635, "250 K": 0.69, "300 K": 0.729, "400 K": 0.775, "500 K": 0.801, "600 K": 0.816}, "notes_on_the_results": {"cautions": ["In this cell, some interpolated modes away from Γ are imaginary, and are left out."]}}, "dielectric_response": {"method": "Perturbation theory in r²SCAN+rVV10 by our DFT code, on a shifted 2×2×2 mesh, with the ions' part from the harmonic modes at Γ. One soft mode can dominate that part in a cell.", "known_error": "These weren't themselves checked against measurements. In 356 oxide cells both constants were a median 2% above those of a method in VASP, whose static constant erred by about 25% against measured oxides. That one was 1.6 to 1.8 times too high for five of nine films with much La or Zr, and only 0.4 to 0.6 of the four highest measured constants, those of Nb₂O₅, SrTa₂O₆, LaLuO₃ and a bismuth borate.", "electronic_dielectric_constant": 4.05, "static_dielectric_constant": 17.3, "mean_born_charges_e": {"In": 3.29, "O": -2.06, "Si": 3.26, "Sn": 4.02, "Zn": 2.15}}, "run_times": ["r²SCAN+rVV10 relaxation, perturbation theory with a field and Allen–Feldman sums in our DFT code (101 atoms): 540 s on 16 vCPUs (AMD EPYC)."]}